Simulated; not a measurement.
{"material": "amorphous Hf₆₇Ti₂₅Ta₈ oxide", "nominal_atomic_percent": {"Hf": 22.04, "O": 67.11, "Ta": 2.63, "Ti": 8.22}, "how_its_cells_were_made": "The learned potential PET-MAD-S 1.6 cooled 6 melts of about 99 atoms (starting temperature 3900 to 4400 K) at 86 to 96 K/ps, with its pressure corrected to DFT's, to 45% of their starting temperature, and then to 300 K in a few ps. VASP, in r²SCAN+rVV10 without spin, then relaxed each glass's atoms and volume at 0 K. Springs kept the hot anions from pairing. So fast a quench leaves more disorder than a real glass has, and the composition may really crystallise or unmix.", "cell": "Number 2 of 6. One cell's values scatter about the glass's.", "atoms_in_the_cell": {"Hf": 21, "O": 68, "Ta": 4, "Ti": 8}, "structure": {"method": "A learned potential's quench, last relaxed in r²SCAN+rVV10 by our DFT code.", "cubic_cell_side_angstrom": 10.76, "positions_angstrom": {"Hf": [[5.7, 9.06, 4.08], [6.33, 6.73, 6.21], [9.28, 5.75, 5.19], [1.37, 3.91, 6.67], [2.95, 6.09, 4.23], [4.92, 9.47, 9.47], [7.15, 9.14, 0.7], [8.82, 6.48, 1.49], [6.92, 3.53, 1.44], [7.82, 1.22, 9.86], [7.96, 0.73, 3.01], [10.56, 10.21, 1.06], [4.65, 3.86, 7.28], [1.54, 8.26, 9.47], [3.05, 3.42, 2.17], [4.61, 2.01, 10.32], [1.81, 0.44, 4.21], [10.55, 8.5, 3.62], [5.17, 6.71, 1.64], [8.62, 7.74, 8.69], [5.85, 4.08, 4.3]], "O": [[8.78, 4.43, 1.82], [9.7, 4.0, 4.09], [2.67, 1.74, 3.1], [6.82, 4.08, 7.96], [6.59, 2.92, 10.25], [7.34, 5.26, 5.06], [3.02, 2.69, 6.77], [4.68, 5.96, 10.6], [2.63, 2.73, 0.1], [0.59, 9.81, 10.11], [6.02, 0.32, 10.48], [9.33, 9.29, 7.65], [8.37, 2.74, 6.34], [0.24, 9.93, 5.16], [4.89, 5.34, 5.72], [10.52, 3.67, 0.04], [0.88, 3.95, 8.74], [2.46, 0.25, 6.18], [4.24, 10.11, 7.6], [9.98, 1.64, 3.23], [2.31, 8.16, 0.66], [2.98, 5.12, 7.56], [1.53, 5.03, 5.12], [0.22, 1.48, 0.82], [9.12, 2.48, 8.95], [4.89, 2.85, 1.41], [4.55, 7.41, 3.44], [1.65, 9.06, 7.54], [9.03, 5.34, 9.15], [7.12, 7.98, 4.8], [1.46, 7.26, 3.34], [1.4, 1.4, 8.59], [6.07, 0.0, 5.18], [3.57, 7.94, 8.95], [10.37, 7.49, 5.58], [8.16, 6.67, 7.05], [7.05, 7.55, 1.99], [6.5, 10.19, 2.48], [8.23, 1.91, 1.26], [2.59, 7.42, 5.73], [4.47, 4.03, 9.33], [3.86, 4.13, 3.85], [10.72, 5.96, 0.72], [5.18, 8.55, 0.54], [1.01, 10.1, 2.75], [3.53, 0.31, 9.77], [5.5, 6.14, 8.19], [9.1, 9.83, 2.67], [5.71, 2.69, 5.87], [3.05, 5.71, 2.02], [10.08, 4.52, 6.69], [4.76, 1.9, 8.24], [5.02, 8.31, 6.07], [8.47, 0.82, 4.99], [10.57, 8.13, 1.59], [0.67, 2.19, 5.54], [3.45, 9.76, 4.37], [6.03, 5.06, 2.55], [10.67, 7.24, 8.8], [7.24, 0.7, 7.95], [7.1, 5.41, 0.29], [9.38, 6.73, 3.4], [8.56, 7.77, 10.72], [6.92, 2.6, 3.36], [1.05, 3.85, 2.37], [1.92, 6.13, 9.9], [8.68, 10.44, 0.05], [6.81, 8.79, 9.19]], "Ta": [[3.08, 0.97, 7.82], [3.28, 9.07, 6.16], [10.21, 3.13, 1.95], [6.98, 1.26, 6.21]], "Ti": [[1.51, 6.87, 1.49], [9.73, 2.43, 5.01], [8.69, 3.87, 7.93], [3.59, 6.03, 9.09], [0.06, 5.34, 9.72], [1.0, 2.43, 10.08], [6.15, 4.97, 9.58], [10.75, 8.91, 6.66]]}}, "density": {"method": "The volume that VASP's r²SCAN+rVV10 gave after the learned potential's quench.", "known_error": "It was 4% from the measured density (root mean square) in 45 oxide glasses and dense films.", "g_per_cm3": 7.92}, "thermal_conductivity": {"method": "Calculated by the harmonic theory of Allen and Feldman, in r²SCAN+rVV10 without spin, by our plane-wave PAW DFT code. That relaxed the cell's atoms again at its volume, to 0.003 eV/Å, and found its force constants by perturbation theory, at 500 eV and Γ. They were interpolated to 4×4×4 wavevectors, with the long-ranged forces of the Born charges. A mode's diffusivity sums its couplings to the others by the heat flux, and we gave that sum's delta function a Gaussian's standard deviation of 1.1 meV, which is four spacings of the lower half of the modes. The modes have Bose–Einstein statistics, and the structure is frozen at every temperature. Anharmonicity, the long free paths of sound waves, any electrons' heat and a film's interfaces are left out.", "known_error": "It usually reads low, and it failed its check on films. For about 55 bulk oxide glasses at room temperature, it gave a median 0.8 of the measured value, and 0.65 to 1.1 for eight in ten. About a quarter of those were measured as diffusivities, which we multiplied by our own heat capacities. For 19 oxide and nitride films the median was 0.8 too, but that range was 0.5 to 1.6, and it predicted the changes between one laboratory's films no better than assuming none. In–Zn and In–Ga–Zn oxides read 0.45 to 0.75, and no oxide of Hf or Zr could be checked. Other temperatures are nearly unchecked, and the cold values can be much lower still, as Si₃N₄'s was at 100 K.", "at_300_k_w_per_m_k": 0.829, "along_x_y_and_z_at_300_k_w_per_m_k": [0.796, 0.81, 0.882], "by_temperature_w_per_m_k": {"100 K": 0.393, "150 K": 0.551, "200 K": 0.672, "250 K": 0.763, "300 K": 0.829, "400 K": 0.914, "500 K": 0.962, "600 K": 0.991}}, "dielectric_response": {"method": "Perturbation theory in r²SCAN+rVV10 by our DFT code, on a shifted 2×2×2 mesh, with the ions' part from the harmonic modes at Γ. One soft mode can dominate that part in a cell.", "known_error": "These weren't themselves checked against measurements. In 356 oxide cells both constants were a median 2% above those of a method in VASP, whose static constant erred by about 25% against measured oxides. That one was 1.6 to 1.8 times too high for five of nine films with much La or Zr, and only 0.4 to 0.6 of the four highest measured constants, those of Nb₂O₅, SrTa₂O₆, LaLuO₃ and a bismuth borate.", "electronic_dielectric_constant": 4.54, "static_dielectric_constant": 21.7, "mean_born_charges_e": {"Hf": 5.2, "O": -2.48, "Ta": 5.7, "Ti": 4.56}}, "run_times": ["r²SCAN+rVV10 relaxation, perturbation theory with a field and Allen–Feldman sums in our DFT code (101 atoms): 763 s on 16 vCPUs (AMD EPYC)."]}